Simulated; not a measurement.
{"fragment": "CH2CH", "formula": "C2H3", "face": "TaSi₂(10-12)", "about": "Part of a network of reactions for the thermal atomic layer deposition of TaSi2 on itself. The slab was cut from the crystal at rev-vdW-DF2's lattice (a = 4.800, c = 6.586 Å), and is 7.6 Å thick, with its lowest 52% of atoms held and Si outermost. In rev-vdW-DF2 it had the lowest surface energy of 24 endings of 6 low-index faces that aren't polar, each in its smallest cell, at chemical potentials midway between those of the film's equilibria with its two neighbouring solids. In rev-vdW-DF2's tests of this slab with Cl, CO and an adatom, a finer k-mesh than the energies' moved an energy of adsorption by up to 0.009 eV (0.6%), a wider cell (where the site was the same) by 0.01 eV (0.7%), and more held layers by 0.06 eV (3.8%), where the percentages are of those energies' mean size.", "method": "Plane-wave PAW DFT. rev-vdW-DF2 made the structures and vibrations, from starts that learned potentials proposed, and r²SCAN+rVV10, optB88-vdW and RPBE are single points on those structures. optB88-vdW is close kin to rev-vdW-DF2, so their agreement shows little, and RPBE has no dispersion, so it binds large fragments too weakly. A star marks what is adsorbed. Each fragment is alone in its cell on a clean face, where a film that grows is crowded and rough. Energies are electronic, with no zero-point energy unless they say so. The slab is Ta27Si60, with its lowest 45 atoms held, in a cell of 1.53 nm² by 22.5 Å, with a dipole correction. Its k-mesh is 2×2 shifted for structures and 3×3 shifted for energies, which are extrapolated from a Gaussian smearing of 0.2 eV. Each energy had a search for lower electronic states. rev-vdW-DF2's also tested for a magnet, and the other methods have spin only where it found one. Free molecules and solids were relaxed in rev-vdW-DF2 too, in cells and meshes of their own, and each method has one cutoff for them and the slab. Atoms count as bonded within 1.22 times the sum of their covalent radii plus 0.1 Å, and hollows of different stacking aren't told apart. Wavenumbers are with the slab held still, so by the reduced mass the stretch of a bond to one of its atoms is too low, by up to about half where that atom is much the lighter.", "search": "The learned potential PET-MAD relaxed 40 starts, which were made by docking it at random sites. It then tried 16 changes to the lowest. Another learned potential relaxed 96 more starts. DFT relaxed 5 of the proposed structures.", "known_errors": ["Against 9 binding energies of H, O and small molecules on Ru, Rh and Ir, derived from measurements, the mean absolute error was 0.33 eV (29% of the mean size) in rev-vdW-DF2, 0.49 (43%) in r²SCAN+rVV10, 0.33 (29%) in optB88-vdW and 0.29 (25%) in RPBE. In rev-vdW-DF2, all of them were too strong. RPBE's error is mostly that of NH₃ and two alkanes, which it binds too weakly or not at all. In rev-vdW-DF2, 7 differences between them of over 0.2 eV (0.61 on average) were 25% off, and 100% had the right sign. So rev-vdW-DF2 missed our pass mark (0.2 eV and 25%, with differences under 50% off and 85% right in sign). Trends between faces are barely tested. No measured case had a halogen, a precursor or a large ligand, or was on Mo or a compound.", "A random 75 early fragments were searched again, about three times as hard and from another seed. In rev-vdW-DF2 that found a state over 0.1 eV lower (3% of a mean formation energy) in 6 of them, by at most 0.8 eV. The larger ones among them had had about 50 to 65 starts on PET-MAD, where later ones have 112."], "formation_energy_eV": {"reaction": "2 CH4(g) → CH2CH* + 2.5 H2(g)", "rev-vdW-DF2": 1.56, "r²SCAN+rVV10": 1.6, "optB88-vdW": 1.61, "RPBE": 2.25, "range": "0.69 eV, 39% of their mean size (0.05 eV without RPBE)", "signs": "agree"}, "in_rev-vdW-DF2": {"bonded": "C to 1 Si and 1 Ta (×2)", "bonds_to_the_slab_Å": {"C1–Si(s)": [1.83], "C1–Ta(s)": [2.28], "C3–Si(s)": [2.26], "C3–Ta(s)": [2.47]}, "own_bonds_Å": {"C1–H2": 1.09, "C1–C3": 1.48, "C3–H4": 1.1, "C3–H5": 1.11}, "bader_charge_e": -1.25, "bader_charges_e": {"C1": -1.01, "H2": 0.06, "C3": -0.39, "H4": 0.05, "H5": 0.04}, "work_function_eV": {"clean": 4.94, "with_it": 4.64}, "d_band_centre_of_the_bonded_atoms_when_clean_eV": 0.62, "largest_move_of_a_slab_atom_Å": 0.27, "wavenumbers_cm-1": "147 202 323 436 591 683 715 954 987 1097 1167 1381 2895 3031 3043", "poses_and_their_eV_above_it_on_the_structures_mesh": [["C to 1 Si and 1 Ta (×2)", 0.0], ["C to 1 Si and 1 Ta; C to 1 Ta", 0.01], ["C to 1 Si and 1 Ta; C to 1 Ta", 0.06], ["C to 1 Si and 2 Ta; H to 1 Ta; C to 1 Ta", 0.23], ["C to 1 Si and 1 Ta; C to 1 Si", 0.35]], "structure_Å": "C1 0.00 0.00 1.15; H2 0.63 0.66 1.76; C3 -1.45 -0.03 1.44; H4 -1.80 0.73 2.16; H5 -1.84 -1.03 1.71; Ta(s) -0.84 0.86 -0.78; Si(s) 0.71 -1.20 -0.04; Si(s) -3.08 -0.36 -0.09"}, "run_times": ["a search for a fragment's poses with the learned potential PET-MAD (92 atoms): 189 s on 16 vCPUs (AMD EPYC).", "relaxations with a learned potential, and not DFT (92 atoms): 8 s on one shared H100.", "rev-vdW-DF2 relaxation of a slab, 6 runs (87 to 92 atoms): 36 to 598 s each on 16 vCPUs (AMD EPYC, Intel Xeon).", "rev-vdW-DF2 single point on a slab, with a search for lower electronic states, 4 runs (87 to 92 atoms): 24 to 905 s each on 16 vCPUs (AMD EPYC, Intel Xeon).", "r²SCAN+rVV10 single point on a slab, with a search for lower electronic states, 2 runs (87 to 92 atoms): 109 to 387 s each on 16 vCPUs (AMD EPYC, Intel Xeon).", "optB88-vdW single point on a slab, with a search for lower electronic states, 2 runs (87 to 92 atoms): 45 to 61 s each on 16 vCPUs (AMD EPYC).", "RPBE single point on a slab, with a search for lower electronic states, 2 runs (87 to 92 atoms): 39 to 53 s each on 16 vCPUs (AMD EPYC).", "rev-vdW-DF2 force constants of an adsorbate by finite differences in the DFT code (92 atoms): 910 s on 16 vCPUs (Intel Xeon)."]}